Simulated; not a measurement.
{"formula": "BaCuGa2Si", "space_group": "Imm2", "property": "relaxed structure and formation energy", "method": {"name": "r²SCAN", "program": "dft", "known_error": "On alloys and other crystals with few anions or none in our tests, it missed measured formation enthalpies by 0.05 eV per atom and volumes by 1.5% on average. Its competing phases and elements may have used any of our builds. Put on one zero, their energies agreed within 0.13 meV per atom in nine of ten, but about one magnetic run in fifty ended in another state."}, "notes": ["A learned potential took the relaxation's first steps, and DFT finished it. No distortion of lower symmetry was looked for, except any that an order of spins or orbitals brings, so the crystal may be unstable against one.", "The hull is built from a list of measured and predicted phases of these elements, in the same method. Most of those were relaxed by a learned potential and then loosely by DFT, which in a few left the potential's cell as it was.", "In our tests the cohesive energies of 22 transition metals missed by 0.4 eV per atom on average, and a compound carries its elements' errors in proportion.", "The states at the Fermi level are averaged over about 0.1 eV.", "A label such as Ga1 counts that element's sites, in the structure's order.", "The formation energy is relative to bcc Ba, fcc Cu, α-Ga and diamond Si.", "Our list of phases has no other structure of this formula, so none was compared."], "structure": {"cell": {"a": 4.337, "b": 4.408, "c": 10.714}, "sites": [["Ba", "2a", 0, 0, 0], ["Cu", "2b", 0, 0.5, 0.2575], ["Ga", "2a", 0, 0, 0.6225], ["Ga", "2b", 0, 0.5, 0.7481], ["Si", "2a", 0, 0, 0.3748]], "relaxed_in": "r²SCAN", "before_relaxation": {"source": "a calculated one from the Alexandria database", "space_group": "Imm2", "cell": {"a": 4.409, "b": 4.446, "c": 10.719}, "sites": [["Ba", "2a", 0, 0, 0], ["Cu", "2b", 0, 0.5, 0.2583], ["Ga", "2a", 0, 0, 0.6211], ["Ga", "2b", 0, 0.5, 0.7488], ["Si", "2a", 0, 0, 0.3756]]}}, "values": {"formation_energy_eV_per_atom": -0.35, "energy_above_hull_meV_per_atom": 82, "cohesive_energy_eV_per_atom": 3.61, "band_gap_eV": 0.0, "states_at_fermi_level_per_eV_per_atom": 0.29, "unenhanced_sommerfeld_coefficient_mJ_per_K2_per_mol_of_atoms": 0.68, "density_g_per_cm3": 5.97, "volume_Å3_per_atom": 20.48, "magnetic_order": "none", "dimensions_of_bonding": 3, "is_polar": true, "nearest_neighbours_Å": {"Cu–Si": 2.54, "Ga–Si": 2.56, "Ga–Ga": 2.58, "Ba–Ga": 3.36}, "neighbours": {"Ba": "8 Ga (4 at 3.36, 2 at 3.43 and 2 at 3.48 Å), 4 Si at 3.37 Å and 4 Cu (2 at 3.38 and 2 at 3.53 Å) [1 more Si at 4.02 Å]", "Cu": "2 Si at 2.54 Å, 6 Ga (2 at 2.61 and 4 at 3.09 Å) and 4 Ba (2 at 3.38 and 2 at 3.53 Å)", "Ga1": "2 Ga at 2.58 Å, 2 Cu at 2.61 Å, 1 Si at 2.65 Å and 4 Ba at 3.36 Å", "Ga2": "2 Si at 2.56 Å, 2 Ga at 2.58 Å, 4 Cu at 3.09 Å and 4 Ba (2 at 3.43 and 2 at 3.48 Å)", "Si": "2 Cu at 2.54 Å, 3 Ga (2 at 2.56 and 1 at 2.65 Å) and 4 Ba at 3.37 Å [1 more Ba at 4.02 Å]"}, "lowest_mixture_of_other_formulas": [{"formula": "BaGa4", "space_group": "I4/mmm", "share_of_atoms": 0.5, "formation_energy_eV_per_atom": -0.509, "structure_is_from": "the Materials Project"}, {"formula": "BaCu9Si4", "space_group": "I4/mcm", "share_of_atoms": 0.246, "formation_energy_eV_per_atom": -0.218, "structure_is_from": "the Materials Project"}, {"formula": "Ba2CuSi3", "space_group": "Fddd", "share_of_atoms": 0.242, "formation_energy_eV_per_atom": -0.499, "structure_is_by_analogy": true}, {"formula": "Ba4Cu3Si20", "space_group": "Pm-3n", "share_of_atoms": 0.012, "formation_energy_eV_per_atom": -0.246, "structure_is_from": "the Materials Project"}], "energy_above_that_mixture_meV_per_atom": 82}, "notes_on_the_results": {"notes": ["No moments survive from a start with parallel spins."]}, "run_times": {"relaxation_and_ground_state": ["The learned potential PET-MAD, first guess at the structure, which DFT may not use (5 atoms): 11 s on 4 vCPUs (Intel Xeon).", "r²SCAN single point, 4 runs (5 atoms): from 10 s (96 k-points, spin-polarised) to 21 s (864 k-points) on 4 vCPUs (AMD EPYC), summing to 54 s.", "r²SCAN relaxation (5 atoms, 432 k-points, 5 steps): 25 s on 4 vCPUs (AMD EPYC).", "r²SCAN relaxation (5 atoms, 864 k-points, 4 steps): 11 s on 16 vCPUs (AMD EPYC).", "r²SCAN single point with band energies (5 atoms, 480 k-points, bands at 327 k-points): 23 s on 4 vCPUs (AMD EPYC).", "Together these used 10 vCPU-minutes."]}}